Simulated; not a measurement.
{"formula": "NbV2MoTe8", "space_group": "Pmm2", "property": "plasma frequency and Fermi velocity", "method": {"name": "r²SCAN+rVV10", "program": "The DFT code and BoltzTraP2 26.3.1", "known_error": "In our tests on 28 metals, its plasma frequencies missed the measured ones by 13% in the median and were mostly too high, most of all in the magnets Fe and FeSn, at 1.7 and 2.6 times the measured."}, "notes": ["BoltzTraP2 interpolated the bands from 306 irreducible k-points. The sums over the Fermi surface are at 300 K, without spin–orbit coupling. The plasma frequency is Drude's, unscreened. All electrons are taken to have one mean free path λ, which isn't calculated. Correlations that make electrons heavier are left out.", "These are the figures of the magnetic order that is given, and can change much with that order.", "The remaining notes are on the crystal's structure and ground state.", "r²SCAN+rVV10 can give a metal moments that are too large, or that the real one lacks, and can choose the wrong order."], "caution": "The crystal's structure or ground state is in some doubt; see the notes after the results.", "values": {"plasma_frequency_eV": 1.0, "rms_fermi_velocity_1e5_m_per_s": 1.84, "resistivity_times_mean_free_path_1e-16_ohm_m2": 102, "lowest_plasma_frequency_eV": 0.79, "highest_plasma_frequency_eV": 1.29, "resistivity_times_mean_free_path_along_best_axis_1e-16_ohm_m2": 61.5, "resistivity_times_mean_free_path_along_worst_axis_1e-16_ohm_m2": 190, "spin_polarisation_of_current_percent": 34}, "structure": {"cell": {"a": 3.62, "b": 13.868, "c": 6.266}, "sites": [["Nb", "1a", 0, 0, 0], ["V", "1b", 0, 0.5, 0.3436], ["V", "1d", 0.5, 0.5, 0.8437], ["Mo", "1c", 0.5, 0, 0.5213], ["Te", "2g", 0, 0.1265, 0.3486], ["Te", "2g", 0, 0.3756, 0.0105], ["Te", "2h", 0.5, 0.1339, 0.8407], ["Te", "2h", 0.5, 0.3756, 0.51]], "relaxed_in": "r²SCAN+rVV10", "starting_structure": "a calculated one, made by putting other elements into a structure from the Materials Project or the Crystallography Open Database and relaxing it with the learned potential PET-OMat"}, "ground_state": {"method": "r²SCAN+rVV10", "program": "dft", "energy_above_hull_meV_per_atom": 76, "magnetic_order": "ferrimagnetic", "kind_of_order_is_decided_in_this_method": false}, "notes_on_the_results": {"notes": ["The plasma frequency is 1.29 eV along c, 0.84 along a and 0.79 along b, with a root mean square of 1.00.", "The resistivity times λ is 61.5 × 10⁻¹⁶ Ω m² along c, 127 along a and 190 along b, with a harmonic mean of 102.", "The mean plasma frequency is 0.82 eV for the majority spin and 0.57 eV for the minority spin, which add in squares. In these sums the two spins have 0.22 and 0.08 states per eV and atom, with root-mean-square velocities of 1.76 and 2.03 × 10⁵ m/s. With one relaxation time, the current's spin polarisation is 34%, in favour of the majority spin.", "The remaining notes are on the crystal's structure and ground state.", "The magnetic order is undecided, since the lowest states are too close to rank with confidence."]}, "run_times": {"this_property": ["r²SCAN+rVV10 single point with band energies, 5 runs (12 atoms, 280 k-points, spin-polarised): from 52 s (bands at 56 k-points) to 1.7 min (bands at 320 k-points) on 16 vCPUs (AMD EPYC), summing to 6.6 min.", "BoltzTraP2, band interpolation and Boltzmann transport, 3 runs (12 atoms, 15 bands): from 4 s (56 irreducible k-points) to 5 s (306 irreducible k-points) on 4 vCPUs (AMD EPYC), summing to 13 s.", "Together these used 1.8 vCPU-hours."]}}